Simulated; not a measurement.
{"material": "amorphous As₄₈Se₅₂", "nominal_atomic_percent": {"As": 48.0, "Se": 52.0}, "how_its_cells_were_made": "A learned potential (a NEP) cooled 6 melts of about 100 atoms (starting temperature 1200 K) at 0.7 K/ps, under 0.3 GPa, and another, PET-MAD, annealed them. VASP, in r²SCAN+rVV10 without spin, then relaxed each glass's atoms and volume at 0 K. The melts were cooled under a load, which was chosen to bring six trial glasses near their measured densities. So fast a quench leaves more disorder than a real glass has, and the composition may really crystallise or unmix.", "cell": "Number 5 of 6. One cell's values scatter about the glass's.", "atoms_in_the_cell": {"As": 48, "Se": 52}, "structure": {"method": "A learned potential's quench, last relaxed in r²SCAN+rVV10 by our DFT code.", "cubic_cell_side_angstrom": 14.305, "positions_angstrom": {"As": [[2.67, 5.09, 10.65], [9.7, 9.43, 4.92], [14.08, 10.0, 9.91], [13.64, 10.1, 6.26], [1.76, 0.24, 7.89], [8.02, 2.93, 11.91], [8.25, 10.89, 10.34], [12.16, 13.32, 6.03], [4.63, 8.21, 9.14], [4.17, 8.11, 1.92], [11.55, 4.6, 4.01], [1.86, 0.57, 13.77], [4.83, 12.6, 9.96], [8.79, 13.96, 3.66], [13.91, 2.49, 6.82], [11.86, 7.31, 0.15], [6.05, 14.3, 11.38], [13.15, 1.14, 10.13], [9.34, 12.24, 8.62], [12.75, 7.75, 5.81], [11.42, 4.15, 0.53], [9.36, 3.32, 1.79], [3.79, 3.38, 3.71], [0.99, 6.24, 13.86], [1.03, 0.27, 4.58], [2.56, 3.09, 9.12], [9.62, 9.54, 13.33], [2.29, 8.58, 8.12], [9.52, 6.17, 6.28], [8.92, 3.51, 8.62], [4.96, 13.08, 13.24], [4.58, 7.66, 12.74], [7.05, 10.56, 6.75], [1.59, 13.49, 2.46], [2.81, 5.76, 6.55], [3.66, 3.5, 12.29], [9.57, 0.08, 9.88], [1.81, 9.24, 1.66], [4.24, 3.91, 7.41], [14.04, 11.97, 1.73], [6.14, 3.95, 0.37], [1.0, 1.4, 1.57], [3.64, 8.99, 5.44], [4.32, 0.98, 14.18], [9.62, 12.09, 2.21], [5.73, 12.67, 2.22], [6.46, 5.68, 2.16], [12.83, 0.88, 1.13]], "Se": [[5.39, 9.17, 0.21], [2.2, 5.06, 4.35], [6.7, 13.02, 4.39], [13.27, 6.66, 12.6], [8.84, 5.62, 2.33], [13.07, 13.22, 14.11], [10.95, 7.75, 7.44], [7.19, 5.02, 12.82], [1.89, 10.78, 8.99], [7.86, 9.21, 8.58], [3.13, 13.02, 11.68], [12.09, 2.24, 13.55], [0.51, 13.65, 9.73], [8.35, 13.71, 11.87], [13.12, 4.04, 2.23], [6.06, 4.19, 4.02], [9.86, 7.15, 13.12], [12.91, 4.54, 5.98], [1.23, 10.18, 3.67], [3.88, 2.16, 5.77], [11.44, 8.12, 3.84], [4.84, 6.99, 6.16], [0.28, 7.74, 9.16], [12.44, 10.69, 8.27], [2.17, 8.04, 12.76], [10.41, 10.22, 11.15], [5.06, 0.69, 2.13], [8.04, 5.68, 8.11], [1.45, 2.63, 12.54], [7.13, 12.77, 7.77], [0.35, 7.33, 1.67], [9.98, 3.8, 10.8], [4.13, 14.22, 8.27], [12.27, 11.31, 4.68], [3.86, 4.74, 0.09], [4.73, 9.49, 11.22], [10.2, 2.61, 3.91], [12.04, 1.54, 8.04], [1.22, 12.83, 6.23], [11.77, 9.74, 0.06], [11.63, 13.7, 10.91], [9.8, 13.85, 5.87], [4.57, 10.72, 6.82], [4.81, 5.95, 9.95], [8.58, 10.05, 2.87], [1.13, 10.89, 0.06], [12.93, 0.62, 4.42], [7.96, 7.71, 5.21], [6.93, 2.68, 9.73], [0.4, 4.01, 8.57], [7.76, 12.63, 0.8], [5.11, 9.52, 3.53]]}}, "density": {"method": "The volume that VASP's r²SCAN+rVV10 gave after the learned potential's quench.", "known_error": "It was about 4% under the measured density in 32 chalcogenide glasses and films.", "g_per_cm3": 4.37}, "thermal_conductivity": {"method": "Calculated by the harmonic theory of Allen and Feldman, in r²SCAN+rVV10 without spin, by our plane-wave PAW DFT code. That relaxed the cell's atoms again at its volume, to 0.003 eV/Å, and found its force constants by perturbation theory, at 300 eV and Γ. They were interpolated to 4×4×4 wavevectors, with the long-ranged forces of the Born charges. A mode's diffusivity sums its couplings to the others by the heat flux, and we gave that sum's delta function a Gaussian's standard deviation of 0.39 meV, which is four spacings of the lower half of the modes. The modes have Bose–Einstein statistics, and the structure is frozen at every temperature. Anharmonicity, the long free paths of sound waves, any electrons' heat and a film's interfaces are left out.", "known_error": "It usually reads low, and it failed its check on changes. For about 35 chalcogenide glasses and films at room temperature, it gave a median of about 0.75 of the measured value, and 0.6 to 1.15 for eight in ten. Most bulk selenides read about 0.7, as did Ge₂Sb₂Te₅, the best-measured film, while one laboratory's films and two Te-rich glasses mostly read high. It followed the changes among bulk Ge–Ga–Se glasses, but among like tellurides it did worse than assuming none. Other temperatures are unchecked, and many such glasses soften or crystallise below 600 K.", "at_300_k_w_per_m_k": 0.158, "along_x_y_and_z_at_300_k_w_per_m_k": [0.158, 0.143, 0.173], "by_temperature_w_per_m_k": {"100 K": 0.139, "150 K": 0.15, "200 K": 0.154, "250 K": 0.157, "300 K": 0.158, "400 K": 0.159, "500 K": 0.16, "600 K": 0.16}}, "dielectric_response": {"method": "Perturbation theory in r²SCAN+rVV10 by our DFT code, on one shifted k-point, with the ions' part from the harmonic modes at Γ. One soft mode can dominate that part in a cell.", "known_error": "These weren't checked against measurements, and defect levels in a quenched cell's gap can inflate them. In 99 chalcogenide cells the electronic constant was a median 6% above that of a method in VASP, and the static one 9%.", "electronic_dielectric_constant": 8.74, "static_dielectric_constant": 11.3, "mean_born_charges_e": {"As": 1.31, "Se": -1.21}}, "run_times": ["r²SCAN+rVV10 relaxation, perturbation theory with a field and Allen–Feldman sums in our DFT code (100 atoms): 1,025 s on 16 vCPUs (AMD EPYC)."]}